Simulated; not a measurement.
{"material": "YB₂ on AlGaN₂(10-10)", "family": "contacts to nitride semiconductors", "design": {"semiconductor": "AlGaN2", "face": "(10-10)", "contact": "YB2"}, "name": "YB₂ on AlGaN₂(10-10)", "semiconductor": "AlGaN2", "semiconductor_face": "(10-10)", "contact": "YB2", "contact_structure": "relaxed from COD 1510853", "contact_space_group": "P6/mmm", "spin": "none, so any magnetic order is left out", "terminating_element": null, "segregated_element": null, "method": "Periodic cells of alternating semiconductor and contact, each with two interfaces and its own orientation of the contact, which takes the strain. The learned potential PET-MAD chose each cell's endings and arrangement. Our DFT code then relaxed all but the semiconductor's middle in r²SCAN (PAW, 480 eV). A barrier joins r²SCAN's Fermi level to the bulk's HSE06 band edges through the electrostatic potential in that middle, with spin–orbit coupling in the valence edge. It is the named face's, and the interface energy is the mean of that face's and the opposite one's. The interface energy is against the bulk semiconductor and the strained contact, whose strain energy is the learned potential's, at the chemical potentials given, which are in the middle of any range that is left free, and against the pure element for any added atoms. That with no reservoir has each cell at the potentials that favour it least, of those that the two crystals allow with the difference between the two mixed elements held as given. A relaxation has settled once its forces are under 0.12 eV/Å and the next step promises under 0.03 eV, or once they are under 0.35 eV/Å and two steps have gained under 0.03 eV.", "check_against_measurements": {"summary": "This method failed its comparison with measurements on such contacts. Against published electron barriers of 13 contacts on GaN and AlN, it was 1.16 eV off (root mean square), though studies of n-type and p-type layers differ by more than that among themselves. Within one study, the difference between two contacts was 1.00 eV off, which is worse than the 0.42 eV of predicting none. AlGaN₂, BN, most compounds and interface energies are unchecked. That comparison came before the search was made to favour stoichiometric faces, and a rerun of most of its cases was still worse than predicting none. The calculated gaps of GaN and AlN are 3.15 and 5.61 eV, against a measured 3.43 (Liu et al., MRS Proceedings) and 6.02 (Physical Review B 82, 075208, 2010). So these values are this method's, and aren't known to be a real contact's.", "properties": {}}, "notes": ["this face is nonpolar, but the ordered crystal's two sides differ, so the barrier is one side's, and is rough, as the potential's slope in the semiconductor's middle is followed in a straight line to the face", "every interface is clean and at 0 K; the search lets the outer 3 to 4 Å of each crystal mix, which for a reactive metal can take up most or all of the contact, as that may be only 11 Å thick", "the search is short and can miss the lowest arrangement, and the barriers have no image lowering or band bending", "the k-mesh is shifted to leave out the zone's centre, so states at a band's very edge aren't sampled; a negative barrier means that the Fermi level lies in the band, and its size is rough", "VASP supplied the band edges' small steps from the k-mesh to the true extrema, and the spin–orbit shift", "the two mixed elements' chemical potentials differ as the energies of formation of AlN and GaN do, or as nearly as the contact allows", "in choosing the cells, any more or less N than a stoichiometric face has was priced at whichever end of the semiconductor's range of chemical potentials favours it least", "AlGaN₂ is an ordered crystal, which stands for the alloy with equal parts"], "caution": "Some of these results are doubtful; see the notes after them.", "electron_barrier_eV": 1.74, "hole_barrier_eV": 2.44, "hse06_band_gap_eV": 4.18, "interface_energy_J_per_m2": 1.08, "interface_energy_with_no_reservoir_J_per_m2": 1.59, "values_are": "means over the cells", "cells_without_a_result": 0, "barrier_standard_error_eV": 0.22, "barrier_standard_error_is": "from these cells' scatter", "chemical_potentials_against_the_elements_eV": {"Al": -2.6, "Ga": -0.65, "N": -0.65, "Y": -0.96, "B": -0.48}, "cells": [{"contact_face": "(10-10)", "contact_strains_percent": [2.5, -1.9], "area_angstrom2": 64.1, "formula": "Al35B40Ga38N74Y25", "electron_barrier_eV": 1.82, "hole_barrier_eV": 2.37, "interface_energy_J_per_m2": 1.07, "rough_electron_barrier_at_the_opposite_face_eV": 1.21, "k_mesh": [6, 2, 1], "largest_force_eV_per_angstrom": 0.116, "relaxation_settled": true, "thickest_mixed_layer_angstrom": 2.0, "contact_atoms": 65, "contact_atoms_over_3.6_angstrom_from_the_semiconductors": 40, "structure_from_the_learned_potential": {"lattice_angstrom": [[0.0, 5.098, 0.0], [-12.582, 0.0, 0.0], [-1.264, 0.617, 39.209]], "species": ["Y", "Y", "Y", "Y", "Y", "B", "B", "B", "B", "B", "B", "B", "B", "B", "B", "Ga", "Y", "Y", "Y", "N", "Y", "Y", "N", "N", "Al", "N", "N", "Al", "Al", "N", "Ga", "Ga", "N", "Ga", "N", "Ga", "N", "N", "Al", "N", "N", "Al", "Al", "N", "Al", "N", "N", "N", "Ga", "N", "Ga", "Ga", "Ga", "Al", "N", "Al", "N", "Al", "N", "Al", "N", "Ga", "N", "Ga", "N", "Ga", "N", "Ga", "N", "Al", "N", "Al", "N", "Al", "N", "Al", "N", "Ga", "N", "Ga", "N", "Ga", "N", "Ga", "N", "Al", "N", "Al", "N", "Al", "N", "Al", "N", "Ga", "N", "Ga", "N", "Ga", "N", "Ga", "N", "Al", "N", "Al", "N", "Al", "N", "Al", "N", "Ga", "N", "Ga", "N", "Ga", "N", "Ga", "N", "Al", "N", "Al", "N", "Al", "N", "Al", "N", "Ga", "N", "Ga", "N", "Ga", "N", "Ga", "N", "Al", "Al", "N", "Al", "Al", "N", "N", "N", "N", "Ga", "N", "Ga", "N", "Ga", "N", "Ga", "Al", "Al", "N", "N", "Al", "N", "Al", "N", "N", "Ga", "Ga", "N", "N", "Ga", "N", "Ga", "Y", "Y", "N", "Y", "Ga", "Y", "Y", "B", "B", "B", "B", "B", "B", "B", "B", "B", "B", "Y", "Y", "Y", "Y", "Y", "B", "B", "B", "B", "B", "B", "B", "B", "B", "B", "Y", "Y", "Y", "Y", "Y", "B", "B", "B", "B", "B", "B", "B", "B", "B", "B"], "cartesian_positions_angstrom": [[-6.976, 1.651, -16.681], [-9.441, 4.584, -16.648], [-4.441, 3.735, -16.588], [-11.962, 2.532, -16.553], [-1.869, 0.581, -16.521], [-1.921, 3.137, -15.792], [-4.517, 1.195, -15.788], [-6.974, 4.19, -15.682], [-11.884, 5.082, -15.676], [-9.433, 2.051, -15.665], [-3.312, 2.137, -15.036], [-0.518, 4.19, -14.882], [-8.165, 3.102, -14.864], [-10.63, 0.92, -14.874], [-5.809, 0.202, -14.777], [-3.51, 0.378, -13.894], [-8.226, 0.636, -13.757], [-5.67, 2.856, -13.586], [-10.709, 3.239, -13.533], [-5.971, 0.423, -13.26], [-1.903, 2.94, -13.248], [-12.566, 0.295, -11.832], [-0.006, 2.878, -11.668], [-9.507, 3.188, -11.462], [-6.188, 5.067, -11.404], [-6.248, 3.196, -11.4], [-3.119, 3.196, -11.317], [-3.183, 5.048, -11.211], [-9.476, 5.0, -11.117], [-7.823, 0.582, -10.599], [-7.86, 2.567, -10.58], [-11.031, 2.546, -10.44], [-4.732, 0.587, -10.415], [-4.708, 2.542, -10.433], [-1.65, 0.598, -10.384], [-1.563, 2.548, -10.366], [-10.956, 0.602, -10.331], [-7.876, 3.201, -8.726], [-7.842, 5.095, -8.646], [-11.027, 3.21, -8.648], [-4.716, 3.204, -8.626], [-4.72, 5.094, -8.59], [-1.572, 5.104, -8.58], [-1.552, 3.217, -8.604], [-11.021, 5.097, -8.557], [-9.412, 0.573, -7.735], [-6.302, 0.58, -7.737], [-3.151, 0.578, -7.703], [-9.424, 2.543, -7.745], [-0.005, 0.585, -7.692], [-6.308, 2.55, -7.74], [-3.153, 2.54, -7.7], [-12.572, 2.541, -7.685], [-6.294, 0.008, -5.895], [-6.297, 3.209, -5.929], [-3.146, 0.006, -5.881], [-3.144, 3.213, -5.907], [-12.583, 0.007, -5.872], [-12.579, 3.215, -5.9], [-9.428, 0.006, -5.895], [-9.436, 3.206, -5.935], [-7.864, 2.55, -4.994], [-7.864, 0.584, -4.994], [-4.718, 2.55, -4.994], [-4.718, 0.584, -4.994], [-1.573, 2.55, -4.994], [-1.573, 0.584, -4.994], [-11.009, 2.55, -4.994], [-11.009, 0.584, -4.994], [-4.718, 0.012, -3.178], [-4.718, 3.217, -3.178], [-1.573, 0.012, -3.178], [-1.573, 3.217, -3.178], [-11.009, 0.012, -3.178], [-11.009, 3.217, -3.178], [-7.864, 0.012, -3.178], [-7.864, 3.217, -3.178], [-6.291, 2.55, -2.27], [-6.291, 0.584, -2.27], [-3.145, 2.55, -2.27], [-3.145, 0.584, -2.27], [-12.582, 2.55, -2.27], [-12.582, 0.584, -2.27], [-9.436, 2.55, -2.27], [-9.436, 0.584, -2.27], [-3.145, 0.012, -0.454], [-3.145, 3.217, -0.454], [-12.582, 0.012, -0.454], [-12.582, 3.217, -0.454], [-9.436, 0.012, -0.454], [-9.436, 3.217, -0.454], [-6.291, 0.012, -0.454], [-6.291, 3.217, -0.454], [-4.718, 2.55, 0.454], [-4.718, 0.584, 0.454], [-1.573, 2.55, 0.454], [-1.573, 0.584, 0.454], [-11.009, 2.55, 0.454], [-11.009, 0.584, 0.454], [-7.864, 2.55, 0.454], [-7.864, 0.584, 0.454], [-1.573, 0.012, 2.27], [-1.573, 3.217, 2.27], [-11.009, 0.012, 2.27], [-11.009, 3.217, 2.27], [-7.864, 0.012, 2.27], [-7.864, 3.217, 2.27], [-4.718, 0.012, 2.27], [-4.718, 3.217, 2.27], [-3.145, 2.55, 3.178], [-3.145, 0.584, 3.178], [-12.582, 2.55, 3.178], [-12.582, 0.584, 3.178], [-9.436, 2.55, 3.178], [-9.436, 0.584, 3.178], [-6.291, 2.55, 3.178], [-6.291, 0.584, 3.178], [-12.582, 0.012, 4.994], [-12.582, 3.217, 4.994], [-9.436, 0.012, 4.994], [-9.436, 3.217, 4.994], [-6.291, 0.012, 4.994], [-6.291, 3.217, 4.994], [-3.145, 0.012, 4.994], [-3.145, 3.217, 4.994], [-1.579, 2.553, 5.89], [-1.578, 0.591, 5.895], [-11.006, 2.547, 5.863], [-11.006, 0.593, 5.871], [-7.855, 2.552, 5.908], [-7.86, 0.583, 5.921], [-4.722, 2.554, 5.918], [-4.723, 0.583, 5.933], [-10.992, 5.11, 7.648], [-1.599, 5.118, 7.691], [-10.992, 3.224, 7.674], [-7.845, 5.106, 7.733], [-4.73, 5.11, 7.756], [-1.594, 3.223, 7.724], [-7.836, 3.208, 7.755], [-4.732, 3.211, 7.767], [-12.567, 0.612, 8.516], [-12.566, 2.564, 8.535], [-9.451, 0.582, 8.59], [-9.44, 2.538, 8.578], [-3.146, 0.584, 8.651], [-3.153, 2.545, 8.647], [-6.3, 0.568, 8.711], [-6.284, 2.535, 8.7], [-12.539, 5.141, 10.264], [-9.481, 5.09, 10.375], [-12.522, 3.263, 10.354], [-9.458, 3.21, 10.398], [-3.126, 5.121, 10.475], [-3.142, 3.219, 10.507], [-6.313, 5.11, 10.558], [-6.277, 3.198, 10.618], [-1.487, 0.618, 11.247], [-1.478, 2.601, 11.285], [-11.007, 2.56, 11.321], [-11.039, 0.585, 11.349], [-7.977, 0.537, 11.368], [-7.955, 2.51, 11.373], [-4.696, 0.572, 11.412], [-4.661, 2.501, 11.453], [-0.184, 0.207, 13.114], [-9.176, 0.626, 13.409], [-4.448, 2.872, 13.491], [-4.429, 0.245, 13.724], [-11.057, 3.102, 13.88], [-6.817, 3.132, 13.954], [-2.125, 2.546, 14.065], [-6.873, 0.588, 15.018], [-4.473, 2.774, 15.041], [-2.027, 4.935, 15.061], [-9.358, 3.552, 15.136], [-11.956, 1.692, 15.163], [-8.158, 4.634, 15.832], [-0.715, 0.819, 15.866], [-5.694, 1.685, 15.908], [-3.21, 3.851, 15.97], [-10.638, 2.588, 16.004], [-10.704, 0.072, 16.709], [-0.643, 3.351, 16.784], [-8.167, 2.086, 16.826], [-5.696, 4.266, 16.877], [-3.183, 1.26, 16.891], [-8.2, 4.695, 17.83], [-5.681, 1.7, 17.831], [-0.662, 0.743, 17.831], [-10.705, 2.678, 17.834], [-3.186, 3.799, 17.84], [-9.449, 3.708, 18.738], [-6.942, 0.666, 18.754], [-1.915, 4.792, 18.761], [-11.981, 1.697, 18.73], [-4.432, 2.74, 18.78], [-9.474, 1.166, 19.674], [-6.941, 3.231, 19.716], [-1.904, 2.234, 19.734], [-11.98, 4.243, 19.685], [-4.42, 0.194, 19.754], [-9.468, 3.728, 20.651], [-6.959, 0.688, 20.653], [-1.891, 4.776, 20.688], [-11.968, 1.682, 20.66], [-4.44, 2.735, 20.686], [-10.73, 2.689, 21.564], [-8.203, 4.786, 21.587], [-3.175, 3.761, 21.627], [-0.624, 0.65, 21.577], [-5.715, 1.726, 21.584]]}, "structure_relaxed_in_r2scan": {"lattice_angstrom": [[0.0, 5.098, 0.0], [-12.582, 0.0, 0.0], [-1.319, 0.561, 39.203]], "species": ["Y", "Y", "Y", "Y", "Y", "B", "B", "B", "B", "B", "B", "B", "B", "B", "B", "Ga", "Y", "Y", "Y", "N", "Y", "Y", "N", "N", "Al", "N", "N", "Al", "Al", "N", "Ga", "Ga", "N", "Ga", "N", "Ga", "N", "N", "Al", "N", "N", "Al", "Al", "N", "Al", "N", "N", "N", "Ga", "N", "Ga", "Ga", "Ga", "Al", "N", "Al", "N", "Al", "N", "Al", "N", "Ga", "N", "Ga", "N", "Ga", "N", "Ga", "N", "Al", "N", "Al", "N", "Al", "N", "Al", "N", "Ga", "N", "Ga", "N", "Ga", "N", "Ga", "N", "Al", "N", "Al", "N", "Al", "N", "Al", "N", "Ga", "N", "Ga", "N", "Ga", "N", "Ga", "N", "Al", "N", "Al", "N", "Al", "N", "Al", "N", "Ga", "N", "Ga", "N", "Ga", "N", "Ga", "N", "Al", "N", "Al", "N", "Al", "N", "Al", "N", "Ga", "N", "Ga", "N", "Ga", "N", "Ga", "N", "Al", "Al", "N", "Al", "Al", "N", "N", "N", "N", "Ga", "N", "Ga", "N", "Ga", "N", "Ga", "Al", "Al", "N", "N", "Al", "N", "Al", "N", "N", "Ga", "Ga", "N", "N", "Ga", "N", "Ga", "Y", "Y", "N", "Y", "Ga", "Y", "Y", "B", "B", "B", "B", "B", "B", "B", "B", "B", "B", "Y", "Y", "Y", "Y", "Y", "B", "B", "B", "B", "B", "B", "B", "B", "B", "B", "Y", "Y", "Y", "Y", "Y", "B", "B", "B", "B", "B", "B", "B", "B", "B", "B"], "cartesian_positions_angstrom": [[-6.942, 1.684, -16.674], [-9.414, 4.634, -16.674], [-4.419, 3.785, -16.586], [-11.951, 2.633, -16.615], [-1.85, 0.659, -16.553], [-1.876, 3.217, -15.793], [-4.487, 1.249, -15.796], [-6.954, 4.225, -15.714], [-11.87, 5.155, -15.734], [-9.418, 2.103, -15.727], [-3.274, 2.208, -15.024], [-0.519, 4.215, -14.925], [-8.162, 3.16, -14.89], [-10.619, 1.009, -14.985], [-5.804, 0.255, -14.766], [-3.36, 0.432, -13.894], [-8.226, 0.675, -13.79], [-5.661, 2.877, -13.596], [-10.637, 3.298, -13.569], [-5.99, 0.453, -13.263], [-1.88, 3.024, -13.248], [-12.555, 0.347, -11.859], [-0.012, 2.867, -11.641], [-9.506, 3.198, -11.422], [-6.2, 5.084, -11.42], [-6.243, 3.213, -11.39], [-3.118, 3.203, -11.284], [-3.187, 5.049, -11.219], [-9.491, 5.023, -11.151], [-7.832, 0.589, -10.584], [-7.859, 2.578, -10.586], [-11.033, 2.549, -10.442], [-4.736, 0.591, -10.414], [-4.711, 2.546, -10.438], [-1.65, 0.584, -10.386], [-1.564, 2.535, -10.37], [-10.968, 0.598, -10.322], [-7.873, 3.204, -8.71], [-7.85, 5.102, -8.667], [-11.031, 3.209, -8.628], [-4.718, 3.207, -8.613], [-4.723, 5.098, -8.603], [-1.573, 5.1, -8.596], [-1.551, 3.211, -8.59], [-11.025, 5.098, -8.565], [-9.413, 0.577, -7.728], [-6.306, 0.584, -7.735], [-3.152, 0.579, -7.7], [-9.426, 2.545, -7.75], [-0.009, 0.584, -7.686], [-6.31, 2.553, -7.744], [-3.153, 2.539, -7.707], [-12.574, 2.537, -7.685], [-6.296, 0.01, -5.905], [-6.296, 3.21, -5.92], [-3.146, 0.006, -5.889], [-3.144, 3.211, -5.9], [-12.585, 0.007, -5.878], [-12.58, 3.215, -5.888], [-9.428, 0.007, -5.902], [-9.436, 3.207, -5.926], [-7.864, 2.55, -4.994], [-7.864, 0.584, -4.994], [-4.718, 2.55, -4.994], [-4.718, 0.584, -4.994], [-1.573, 2.55, -4.994], [-1.573, 0.584, -4.994], [-11.009, 2.55, -4.994], [-11.009, 0.584, -4.994], [-4.718, 0.012, -3.178], [-4.718, 3.217, -3.178], [-1.573, 0.012, -3.178], [-1.573, 3.217, -3.178], [-11.009, 0.012, -3.178], [-11.009, 3.217, -3.178], [-7.864, 0.012, -3.178], [-7.864, 3.217, -3.178], [-6.291, 2.55, -2.27], [-6.291, 0.584, -2.27], [-3.145, 2.55, -2.27], [-3.145, 0.584, -2.27], [-12.582, 2.55, -2.27], [-12.582, 0.584, -2.27], [-9.436, 2.55, -2.27], [-9.436, 0.584, -2.27], [-3.145, 0.012, -0.454], [-3.145, 3.217, -0.454], [-12.582, 0.012, -0.454], [-12.582, 3.217, -0.454], [-9.436, 0.012, -0.454], [-9.436, 3.217, -0.454], [-6.291, 0.012, -0.454], [-6.291, 3.217, -0.454], [-4.718, 2.55, 0.454], [-4.718, 0.584, 0.454], [-1.573, 2.55, 0.454], [-1.573, 0.584, 0.454], [-11.009, 2.55, 0.454], [-11.009, 0.584, 0.454], [-7.864, 2.55, 0.454], [-7.864, 0.584, 0.454], [-1.573, 0.012, 2.27], [-1.573, 3.217, 2.27], [-11.009, 0.012, 2.27], [-11.009, 3.217, 2.27], [-7.864, 0.012, 2.27], [-7.864, 3.217, 2.27], [-4.718, 0.012, 2.27], [-4.718, 3.217, 2.27], [-3.145, 2.55, 3.178], [-3.145, 0.584, 3.178], [-12.582, 2.55, 3.178], [-12.582, 0.584, 3.178], [-9.436, 2.55, 3.178], [-9.436, 0.584, 3.178], [-6.291, 2.55, 3.178], [-6.291, 0.584, 3.178], [-12.582, 0.012, 4.994], [-12.582, 3.217, 4.994], [-9.436, 0.012, 4.994], [-9.436, 3.217, 4.994], [-6.291, 0.012, 4.994], [-6.291, 3.217, 4.994], [-3.145, 0.012, 4.994], [-3.145, 3.217, 4.994], [-1.58, 2.554, 5.9], [-1.577, 0.594, 5.887], [-11.007, 2.548, 5.868], [-11.006, 0.597, 5.857], [-7.854, 2.552, 5.915], [-7.858, 0.586, 5.908], [-4.72, 2.554, 5.931], [-4.719, 0.584, 5.923], [-10.995, 5.116, 7.645], [-1.594, 5.126, 7.699], [-10.992, 3.231, 7.661], [-7.835, 5.11, 7.73], [-4.716, 5.113, 7.761], [-1.591, 3.231, 7.716], [-7.828, 3.211, 7.748], [-4.723, 3.212, 7.766], [-12.562, 0.629, 8.507], [-12.567, 2.579, 8.549], [-9.445, 0.594, 8.556], [-9.438, 2.546, 8.576], [-3.135, 0.593, 8.652], [-3.139, 2.554, 8.676], [-6.285, 0.576, 8.689], [-6.278, 2.54, 8.716], [-12.535, 5.176, 10.277], [-9.476, 5.105, 10.345], [-12.512, 3.292, 10.34], [-9.468, 3.224, 10.378], [-3.1, 5.135, 10.505], [-3.128, 3.23, 10.509], [-6.294, 5.111, 10.551], [-6.274, 3.196, 10.608], [-1.465, 0.652, 11.259], [-1.445, 2.654, 11.358], [-11.013, 2.565, 11.306], [-11.013, 0.61, 11.322], [-7.955, 0.547, 11.294], [-7.969, 2.53, 11.383], [-4.685, 0.57, 11.405], [-4.651, 2.498, 11.455], [-0.192, 0.101, 13.142], [-9.068, 0.487, 13.331], [-4.502, 2.831, 13.51], [-4.484, 0.228, 13.755], [-10.99, 2.953, 13.857], [-6.821, 3.071, 13.993], [-2.165, 2.487, 14.078], [-6.917, 0.591, 15.058], [-4.503, 2.757, 15.067], [-2.068, 4.9, 15.084], [-9.421, 3.622, 15.207], [-12.032, 1.709, 15.184], [-8.193, 4.648, 15.871], [-0.749, 0.788, 15.883], [-5.723, 1.675, 15.95], [-3.242, 3.828, 15.99], [-10.714, 2.666, 16.052], [-10.75, 0.138, 16.742], [-0.7, 3.333, 16.807], [-8.207, 2.104, 16.848], [-5.736, 4.257, 16.894], [-3.213, 1.249, 16.882], [-8.246, 4.708, 17.843], [-5.712, 1.694, 17.84], [-0.692, 0.731, 17.835], [-10.757, 2.713, 17.857], [-3.226, 3.788, 17.852], [-9.491, 3.722, 18.744], [-6.972, 0.67, 18.757], [-1.959, 4.785, 18.757], [-12.023, 1.712, 18.73], [-4.465, 2.741, 18.789], [-9.494, 1.17, 19.684], [-6.982, 3.229, 19.716], [-1.94, 2.224, 19.735], [-12.024, 4.254, 19.689], [-4.464, 0.197, 19.746], [-9.488, 3.732, 20.642], [-6.985, 0.68, 20.645], [-1.939, 4.779, 20.664], [-12.009, 1.695, 20.637], [-4.469, 2.736, 20.673], [-10.769, 2.685, 21.547], [-8.227, 4.775, 21.573], [-3.211, 3.767, 21.607], [-0.662, 0.664, 21.549], [-5.747, 1.725, 21.576]]}}, {"contact_face": "(10-11)", "contact_strains_percent": [3.8, -2.6], "area_angstrom2": 64.1, "formula": "Al36B43Ga40N78Y24", "electron_barrier_eV": 2.08, "hole_barrier_eV": 2.11, "interface_energy_J_per_m2": 1.04, "rough_electron_barrier_at_the_opposite_face_eV": 1.82, "k_mesh": [6, 2, 1], "largest_force_eV_per_angstrom": 0.06, "relaxation_settled": true, "thickest_mixed_layer_angstrom": 1.5, "contact_atoms": 67, "contact_atoms_over_3.6_angstrom_from_the_semiconductors": 39, "structure_from_the_learned_potential": {"lattice_angstrom": [[0.0, 5.098, 0.0], [-12.582, 0.0, 0.0], [3.141, -2.352, 40.43]], "species": ["B", "B", "B", "B", "Y", "Y", "Y", "Y", "B", "B", "B", "B", "B", "B", "B", "B", "B", "Y", "B", "B", "N", "Ga", "Y", "Y", "Y", "B", "Ga", "Ga", "N", "N", "N", "Ga", "Ga", "N", "N", "N", "Al", "Al", "Al", "N", "N", "Al", "Ga", "N", "N", "Ga", "N", "Ga", "N", "Ga", "N", "Al", "Al", "N", "N", "Al", "Al", "N", "N", "N", "N", "N", "Ga", "Ga", "Ga", "Ga", "Al", "N", "Al", "N", "Al", "N", "Al", "N", "Ga", "N", "Ga", "N", "Ga", "N", "Ga", "N", "Al", "N", "Al", "N", "Al", "N", "Al", "N", "Ga", "N", "Ga", "N", "Ga", "N", "Ga", "N", "Al", "N", "Al", "N", "Al", "N", "Al", "N", "Ga", "N", "Ga", "N", "Ga", "N", "Ga", "N", "Al", "N", "Al", "N", "Al", "N", "Al", "N", "Ga", "N", "Ga", "N", "Ga", "N", "Ga", "N", "Al", "N", "Al", "N", "Al", "N", "Al", "N", "Ga", "N", "Ga", "N", "Ga", "N", "Ga", "N", "Al", "Al", "Al", "Al", "N", "N", "N", "N", "N", "Ga", "N", "N", "N", "Ga", "Ga", "Ga", "N", "Al", "Al", "Al", "Al", "N", "N", "N", "Ga", "N", "N", "N", "Ga", "N", "Ga", "Y", "N", "Y", "Y", "Y", "B", "B", "B", "B", "B", "Y", "B", "Y", "B", "Y", "Y", "B", "B", "B", "B", "B", "B", "B", "B", "Y", "Y", "Y", "Y", "B", "B", "B", "B", "B", "B", "B", "B", "Y", "Y", "Y", "Y", "B", "B", "B", "B"], "cartesian_positions_angstrom": [[-1.949, 1.254, -18.36], [-8.197, 3.752, -18.368], [-5.002, 0.096, -18.329], [-11.364, 2.489, -18.228], [-5.86, 2.631, -17.93], [-9.015, 1.191, -17.82], [-2.811, 3.855, -17.802], [-12.222, 4.965, -17.744], [-9.798, 3.687, -17.733], [-0.72, 2.33, -17.661], [-3.648, 1.224, -17.578], [-6.567, 5.154, -17.5], [-10.555, 2.841, -16.557], [-12.086, 2.144, -16.506], [-1.052, 3.017, -16.081], [-3.985, 2.152, -16.07], [-6.88, 1.035, -16.063], [-8.116, 3.505, -15.689], [-5.624, 2.188, -15.429], [-2.578, 2.932, -15.333], [-8.1, 0.727, -15.217], [-11.824, 3.718, -15.056], [-1.49, 0.511, -14.768], [-4.814, 4.897, -14.766], [-10.474, 1.047, -14.537], [-7.891, 0.491, -13.735], [-6.29, 2.426, -13.317], [-3.058, 2.49, -13.296], [-3.242, 0.588, -13.239], [-6.554, 0.493, -13.149], [-12.47, 0.756, -13.131], [-9.21, 3.236, -13.056], [-12.383, 2.618, -13.007], [-9.103, 0.14, -12.998], [-3.16, 3.196, -11.493], [-6.295, 3.148, -11.484], [-3.162, 5.105, -11.466], [-12.574, 0.089, -11.372], [-6.323, 5.05, -11.363], [-0.006, 3.296, -11.29], [-9.443, 3.223, -11.174], [-9.398, 5.12, -11.16], [-4.716, 2.503, -10.52], [-4.731, 0.542, -10.506], [-1.601, 0.599, -10.491], [-1.616, 2.552, -10.466], [-11.013, 0.61, -10.402], [-7.819, 2.506, -10.406], [-7.813, 0.567, -10.353], [-11.022, 2.552, -10.352], [-4.719, 3.189, -8.704], [-4.715, 5.09, -8.662], [-1.587, 5.113, -8.655], [-1.591, 3.216, -8.662], [-7.838, 3.198, -8.612], [-11.022, 5.112, -8.579], [-7.838, 5.09, -8.56], [-11.019, 3.224, -8.573], [-3.154, 0.577, -7.744], [-0.026, 0.589, -7.722], [-9.433, 0.58, -7.704], [-6.259, 0.57, -7.707], [-3.157, 2.543, -7.737], [-6.263, 2.532, -7.715], [-0.029, 2.553, -7.707], [-9.426, 2.545, -7.699], [-6.281, 0.005, -5.89], [-6.285, 3.208, -5.91], [-3.147, 0.01, -5.91], [-3.149, 3.209, -5.925], [-12.588, 0.012, -5.896], [-12.588, 3.215, -5.903], [-9.436, 0.008, -5.884], [-9.434, 3.213, -5.898], [-7.864, 2.55, -4.994], [-7.864, 0.584, -4.994], [-4.718, 2.55, -4.994], [-4.718, 0.584, -4.994], [-1.573, 2.55, -4.994], [-1.573, 0.584, -4.994], [-11.009, 2.55, -4.994], [-11.009, 0.584, -4.994], [-4.718, 0.012, -3.178], [-4.718, 3.217, -3.178], [-1.573, 0.012, -3.178], [-1.573, 3.217, -3.178], [-11.009, 0.012, -3.178], [-11.009, 3.217, -3.178], [-7.864, 0.012, -3.178], [-7.864, 3.217, -3.178], [-6.291, 2.55, -2.27], [-6.291, 0.584, -2.27], [-3.145, 2.55, -2.27], [-3.145, 0.584, -2.27], [-12.582, 2.55, -2.27], [-12.582, 0.584, -2.27], [-9.436, 2.55, -2.27], [-9.436, 0.584, -2.27], [-3.145, 0.012, -0.454], [-3.145, 3.217, -0.454], [-12.582, 0.012, -0.454], [-12.582, 3.217, -0.454], [-9.436, 0.012, -0.454], [-9.436, 3.217, -0.454], [-6.291, 0.012, -0.454], [-6.291, 3.217, -0.454], [-4.718, 2.55, 0.454], [-4.718, 0.584, 0.454], [-1.573, 2.55, 0.454], [-1.573, 0.584, 0.454], [-11.009, 2.55, 0.454], [-11.009, 0.584, 0.454], [-7.864, 2.55, 0.454], [-7.864, 0.584, 0.454], [-1.573, 0.012, 2.27], [-1.573, 3.217, 2.27], [-11.009, 0.012, 2.27], [-11.009, 3.217, 2.27], [-7.864, 0.012, 2.27], [-7.864, 3.217, 2.27], [-4.718, 0.012, 2.27], [-4.718, 3.217, 2.27], [-3.145, 2.55, 3.178], [-3.145, 0.584, 3.178], [-12.582, 2.55, 3.178], [-12.582, 0.584, 3.178], [-9.436, 2.55, 3.178], [-9.436, 0.584, 3.178], [-6.291, 2.55, 3.178], [-6.291, 0.584, 3.178], [-12.582, 0.012, 4.994], [-12.582, 3.217, 4.994], [-9.436, 0.012, 4.994], [-9.436, 3.217, 4.994], [-6.291, 0.012, 4.994], [-6.291, 3.217, 4.994], [-3.145, 0.012, 4.994], [-3.145, 3.217, 4.994], [-1.566, 2.552, 5.891], [-1.575, 0.59, 5.902], [-11.008, 2.559, 5.908], [-11.004, 0.592, 5.898], [-7.863, 2.553, 5.907], [-7.864, 0.586, 5.904], [-4.726, 2.55, 5.89], [-4.72, 0.588, 5.904], [-10.993, 5.118, 7.687], [-7.851, 5.102, 7.699], [-1.59, 5.118, 7.708], [-4.722, 5.11, 7.713], [-4.75, 3.218, 7.705], [-1.548, 3.222, 7.713], [-7.873, 3.209, 7.741], [-11.0, 3.223, 7.762], [-12.563, 0.608, 8.571], [-3.165, 2.552, 8.558], [-9.423, 0.586, 8.611], [-3.161, 0.597, 8.625], [-6.3, 0.583, 8.629], [-12.576, 2.573, 8.656], [-6.292, 2.548, 8.669], [-9.429, 2.552, 8.674], [-3.079, 3.242, 10.297], [-12.53, 5.141, 10.328], [-9.425, 5.088, 10.37], [-6.305, 5.075, 10.406], [-3.138, 5.122, 10.466], [-6.353, 3.202, 10.482], [-9.46, 3.192, 10.564], [-12.56, 3.23, 10.612], [-1.645, 2.436, 11.233], [-1.492, 0.56, 11.266], [-10.992, 0.514, 11.336], [-7.909, 0.544, 11.464], [-7.865, 2.566, 11.472], [-4.796, 0.398, 11.497], [-10.994, 2.48, 11.595], [-4.515, 2.861, 11.895], [-2.325, 3.244, 12.954], [-0.438, 4.364, 13.024], [-9.715, 5.066, 13.218], [-6.354, 0.622, 13.263], [-10.93, 2.742, 13.761], [-2.634, 2.376, 14.05], [-4.219, 1.912, 14.476], [-11.275, 3.769, 15.119], [-8.059, 5.058, 15.39], [-2.77, 4.9, 15.428], [-5.104, 1.043, 15.484], [-8.911, 2.418, 15.458], [-1.756, 2.456, 15.52], [-12.087, 1.175, 15.612], [-5.847, 3.514, 15.697], [-0.446, 3.679, 16.02], [-9.762, 4.976, 16.025], [-6.726, 0.984, 16.14], [-3.495, 2.407, 16.125], [-0.807, 4.678, 17.508], [-10.211, 0.885, 17.512], [-3.95, 3.408, 17.565], [-7.119, 2.099, 17.577], [-11.079, 3.376, 17.882], [-7.971, 4.591, 17.979], [-1.658, 2.068, 17.959], [-4.813, 0.762, 18.003], [-11.955, 0.788, 18.295], [-8.836, 2.025, 18.316], [-2.521, 4.588, 18.302], [-5.687, 3.291, 18.357], [-12.333, 1.813, 19.834], [-9.234, 3.055, 19.875], [-2.915, 0.511, 19.83], [-6.073, 4.308, 19.892], [-10.09, 0.478, 20.219], [-6.959, 1.73, 20.227], [-0.627, 4.332, 20.195], [-3.779, 3.024, 20.239], [-10.959, 2.963, 20.624], [-7.815, 4.198, 20.692], [-1.466, 1.751, 20.621], [-4.64, 0.41, 20.617]]}, "structure_relaxed_in_r2scan": {"lattice_angstrom": [[0.0, 5.098, 0.0], [-12.582, 0.0, 0.0], [3.148, -2.26, 40.385]], "species": ["B", "B", "B", "B", "Y", "Y", "Y", "Y", "B", "B", "B", "B", "B", "B", "B", "B", "B", "Y", "B", "B", "N", "Ga", "Y", "Y", "Y", "B", "Ga", "Ga", "N", "N", "N", "Ga", "Ga", "N", "N", "N", "Al", "Al", "Al", "N", "N", "Al", "Ga", "N", "N", "Ga", "N", "Ga", "N", "Ga", "N", "Al", "Al", "N", "N", "Al", "Al", "N", "N", "N", "N", "N", "Ga", "Ga", "Ga", "Ga", "Al", "N", "Al", "N", "Al", "N", "Al", "N", "Ga", "N", "Ga", "N", "Ga", "N", "Ga", "N", "Al", "N", "Al", "N", "Al", "N", "Al", "N", "Ga", "N", "Ga", "N", "Ga", "N", "Ga", "N", "Al", "N", "Al", "N", "Al", "N", "Al", "N", "Ga", "N", "Ga", "N", "Ga", "N", "Ga", "N", "Al", "N", "Al", "N", "Al", "N", "Al", "N", "Ga", "N", "Ga", "N", "Ga", "N", "Ga", "N", "Al", "N", "Al", "N", "Al", "N", "Al", "N", "Ga", "N", "Ga", "N", "Ga", "N", "Ga", "N", "Al", "Al", "Al", "Al", "N", "N", "N", "N", "N", "Ga", "N", "N", "N", "Ga", "Ga", "Ga", "N", "Al", "Al", "Al", "Al", "N", "N", "N", "Ga", "N", "N", "N", "Ga", "N", "Ga", "Y", "N", "Y", "Y", "Y", "B", "B", "B", "B", "B", "Y", "B", "Y", "B", "Y", "Y", "B", "B", "B", "B", "B", "B", "B", "B", "Y", "Y", "Y", "Y", "B", "B", "B", "B", "B", "B", "B", "B", "Y", "Y", "Y", "Y", "B", "B", "B", "B"], "cartesian_positions_angstrom": [[-1.942, 1.182, -18.347], [-8.235, 3.614, -18.394], [-5.003, 0.053, -18.33], [-11.389, 2.396, -18.232], [-5.868, 2.611, -17.934], [-9.019, 1.115, -17.794], [-2.808, 3.805, -17.826], [-12.203, 4.877, -17.737], [-9.798, 3.632, -17.741], [-0.737, 2.256, -17.649], [-3.652, 1.164, -17.53], [-6.509, 5.126, -17.445], [-10.558, 2.788, -16.562], [-12.087, 2.128, -16.507], [-1.068, 3.021, -16.091], [-4.001, 2.151, -16.067], [-6.879, 1.005, -16.041], [-8.14, 3.485, -15.712], [-5.638, 2.174, -15.451], [-2.615, 2.976, -15.346], [-8.107, 0.706, -15.22], [-11.85, 3.721, -15.068], [-1.524, 0.549, -14.821], [-4.799, 4.859, -14.805], [-10.516, 1.015, -14.478], [-7.885, 0.507, -13.733], [-6.276, 2.476, -13.313], [-3.176, 2.514, -13.314], [-3.236, 0.602, -13.252], [-6.55, 0.544, -13.144], [-12.467, 0.79, -13.113], [-9.134, 3.249, -13.07], [-12.47, 2.659, -13.029], [-9.088, 0.159, -12.982], [-3.154, 3.219, -11.473], [-6.292, 3.179, -11.45], [-3.159, 5.126, -11.481], [-12.576, 0.106, -11.374], [-6.319, 5.083, -11.37], [-0.005, 3.313, -11.279], [-9.43, 3.231, -11.181], [-9.39, 5.128, -11.16], [-4.709, 2.53, -10.52], [-4.725, 0.57, -10.496], [-1.6, 0.616, -10.478], [-1.615, 2.569, -10.477], [-11.008, 0.623, -10.393], [-7.813, 2.526, -10.405], [-7.809, 0.587, -10.337], [-11.02, 2.566, -10.38], [-4.718, 3.205, -8.686], [-4.712, 5.106, -8.669], [-1.588, 5.124, -8.662], [-1.59, 3.226, -8.654], [-7.839, 3.21, -8.596], [-11.021, 5.12, -8.588], [-7.836, 5.102, -8.56], [-11.017, 3.229, -8.578], [-3.152, 0.588, -7.736], [-0.023, 0.596, -7.717], [-9.434, 0.587, -7.695], [-6.257, 0.582, -7.698], [-3.155, 2.552, -7.74], [-6.262, 2.541, -7.716], [-0.026, 2.559, -7.717], [-9.428, 2.55, -7.706], [-6.281, 0.007, -5.894], [-6.285, 3.211, -5.901], [-3.147, 0.012, -5.915], [-3.148, 3.211, -5.916], [-12.588, 0.013, -5.902], [-12.587, 3.216, -5.9], [-9.437, 0.009, -5.888], [-9.434, 3.214, -5.893], [-7.864, 2.55, -4.994], [-7.864, 0.584, -4.994], [-4.718, 2.55, -4.994], [-4.718, 0.584, -4.994], [-1.573, 2.55, -4.994], [-1.573, 0.584, -4.994], [-11.009, 2.55, -4.994], [-11.009, 0.584, -4.994], [-4.718, 0.012, -3.178], [-4.718, 3.217, -3.178], [-1.573, 0.012, -3.178], [-1.573, 3.217, -3.178], [-11.009, 0.012, -3.178], [-11.009, 3.217, -3.178], [-7.864, 0.012, -3.178], [-7.864, 3.217, -3.178], [-6.291, 2.55, -2.27], [-6.291, 0.584, -2.27], [-3.145, 2.55, -2.27], [-3.145, 0.584, -2.27], [-12.582, 2.55, -2.27], [-12.582, 0.584, -2.27], [-9.436, 2.55, -2.27], [-9.436, 0.584, -2.27], [-3.145, 0.012, -0.454], [-3.145, 3.217, -0.454], [-12.582, 0.012, -0.454], [-12.582, 3.217, -0.454], [-9.436, 0.012, -0.454], [-9.436, 3.217, -0.454], [-6.291, 0.012, -0.454], [-6.291, 3.217, -0.454], [-4.718, 2.55, 0.454], [-4.718, 0.584, 0.454], [-1.573, 2.55, 0.454], [-1.573, 0.584, 0.454], [-11.009, 2.55, 0.454], [-11.009, 0.584, 0.454], [-7.864, 2.55, 0.454], [-7.864, 0.584, 0.454], [-1.573, 0.012, 2.27], [-1.573, 3.217, 2.27], [-11.009, 0.012, 2.27], [-11.009, 3.217, 2.27], [-7.864, 0.012, 2.27], [-7.864, 3.217, 2.27], [-4.718, 0.012, 2.27], [-4.718, 3.217, 2.27], [-3.145, 2.55, 3.178], [-3.145, 0.584, 3.178], [-12.582, 2.55, 3.178], [-12.582, 0.584, 3.178], [-9.436, 2.55, 3.178], [-9.436, 0.584, 3.178], [-6.291, 2.55, 3.178], [-6.291, 0.584, 3.178], [-12.582, 0.012, 4.994], [-12.582, 3.217, 4.994], [-9.436, 0.012, 4.994], [-9.436, 3.217, 4.994], [-6.291, 0.012, 4.994], [-6.291, 3.217, 4.994], [-3.145, 0.012, 4.994], [-3.145, 3.217, 4.994], [-1.567, 2.551, 5.903], [-1.574, 0.59, 5.894], [-11.008, 2.558, 5.919], [-11.004, 0.593, 5.889], [-7.863, 2.551, 5.916], [-7.863, 0.586, 5.895], [-4.726, 2.548, 5.898], [-4.72, 0.588, 5.895], [-10.991, 5.119, 7.69], [-7.85, 5.1, 7.702], [-1.588, 5.116, 7.713], [-4.721, 5.107, 7.716], [-4.75, 3.216, 7.699], [-1.545, 3.221, 7.712], [-7.874, 3.206, 7.736], [-10.998, 3.223, 7.76], [-12.561, 0.614, 8.558], [-3.167, 2.548, 8.568], [-9.421, 0.59, 8.599], [-3.159, 0.595, 8.614], [-6.298, 0.581, 8.614], [-12.575, 2.576, 8.674], [-6.291, 2.541, 8.674], [-9.426, 2.554, 8.691], [-3.078, 3.242, 10.298], [-12.524, 5.147, 10.326], [-9.423, 5.09, 10.371], [-6.301, 5.069, 10.404], [-3.136, 5.119, 10.473], [-6.345, 3.196, 10.467], [-9.454, 3.196, 10.558], [-12.556, 3.237, 10.593], [-1.638, 2.442, 11.237], [-1.489, 0.568, 11.249], [-10.985, 0.52, 11.319], [-7.894, 0.54, 11.42], [-7.858, 2.554, 11.464], [-4.792, 0.409, 11.474], [-10.997, 2.464, 11.612], [-4.517, 2.847, 11.892], [-2.339, 3.262, 12.953], [-0.447, 4.395, 13.001], [-9.699, 4.995, 13.223], [-6.388, 0.596, 13.272], [-10.969, 2.761, 13.752], [-2.692, 2.382, 14.03], [-4.239, 1.9, 14.467], [-11.348, 3.736, 15.117], [-8.091, 5.102, 15.423], [-2.766, 4.956, 15.417], [-5.146, 1.0, 15.443], [-8.964, 2.453, 15.483], [-1.759, 2.447, 15.509], [-12.078, 1.163, 15.603], [-5.876, 3.494, 15.68], [-0.445, 3.68, 15.986], [-9.745, 5.014, 16.058], [-6.767, 1.015, 16.11], [-3.464, 2.464, 16.086], [-0.825, 4.691, 17.493], [-10.231, 0.913, 17.511], [-3.954, 3.423, 17.53], [-7.14, 2.097, 17.546], [-11.097, 3.402, 17.871], [-7.973, 4.587, 17.98], [-1.661, 2.081, 17.946], [-4.828, 0.768, 17.972], [-11.97, 0.816, 18.285], [-8.852, 2.044, 18.31], [-2.528, 4.601, 18.279], [-5.678, 3.308, 18.329], [-12.337, 1.839, 19.816], [-9.236, 3.068, 19.844], [-2.942, 0.512, 19.786], [-6.07, 4.327, 19.858], [-10.095, 0.487, 20.187], [-6.96, 1.744, 20.176], [-0.636, 4.365, 20.182], [-3.77, 3.042, 20.201], [-10.962, 2.977, 20.593], [-7.823, 4.196, 20.673], [-1.452, 1.801, 20.596], [-4.642, 0.408, 20.572]]}}, {"contact_face": "(10-11)", "contact_strains_percent": [3.8, -2.6], "area_angstrom2": 64.1, "formula": "Al34B46Ga37N74Y24", "electron_barrier_eV": 1.34, "hole_barrier_eV": 2.84, "interface_energy_J_per_m2": 1.15, "rough_electron_barrier_at_the_opposite_face_eV": 1.21, "k_mesh": [6, 2, 1], "largest_force_eV_per_angstrom": 0.158, "relaxation_settled": true, "thickest_mixed_layer_angstrom": 2.2, "contact_atoms": 70, "contact_atoms_over_3.6_angstrom_from_the_semiconductors": 38, "structure_from_the_learned_potential": {"lattice_angstrom": [[0.0, 5.098, 0.0], [-12.582, 0.0, 0.0], [5.548, 2.16, 38.342]], "species": ["B", "B", "B", "B", "Y", "Y", "Y", "Y", "B", "B", "B", "B", "B", "Ga", "B", "B", "B", "B", "Y", "Y", "N", "B", "B", "Y", "Y", "N", "N", "N", "N", "Al", "Al", "N", "Ga", "Ga", "Ga", "N", "N", "Ga", "N", "N", "N", "N", "Al", "Al", "Al", "Al", "N", "N", "N", "N", "N", "Ga", "Ga", "Ga", "Ga", "Al", "N", "Al", "N", "Al", "N", "Al", "N", "Ga", "N", "Ga", "N", "Ga", "N", "Ga", "N", "Al", "N", "Al", "N", "Al", "N", "Al", "N", "Ga", "N", "Ga", "N", "Ga", "N", "Ga", "N", "Al", "N", "Al", "N", "Al", "N", "Al", "N", "Ga", "N", "Ga", "N", "Ga", "N", "Ga", "N", "Al", "N", "Al", "N", "Al", "N", "Al", "N", "Ga", "N", "Ga", "N", "Ga", "N", "Ga", "N", "Al", "N", "Al", "N", "Al", "N", "Al", "N", "Ga", "N", "Ga", "N", "Ga", "N", "Ga", "N", "Al", "Al", "Al", "Al", "N", "N", "N", "N", "N", "N", "Ga", "Ga", "Ga", "N", "Ga", "N", "Al", "Al", "N", "Al", "Al", "N", "N", "N", "Ga", "N", "N", "N", "Ga", "Ga", "Ga", "N", "B", "B", "Y", "Y", "N", "B", "Y", "Y", "B", "B", "B", "B", "B", "B", "B", "B", "Y", "Y", "Y", "Y", "B", "B", "B", "B", "B", "B", "B", "B", "Y", "Y", "Y", "Y", "B", "B", "B", "B", "B", "B", "B", "B", "Y", "Y", "Y", "Y", "B", "B", "B", "B"], "cartesian_positions_angstrom": [[-7.387, 0.128, -16.24], [-10.428, 4.018, -16.171], [-1.115, 2.681, -16.141], [-4.292, 1.385, -16.141], [-3.4, 3.928, -15.834], [-6.523, 2.73, -15.732], [-0.232, 0.132, -15.619], [-9.58, 1.461, -15.576], [-8.744, 4.076, -15.444], [-5.609, 0.227, -15.459], [-12.089, 2.751, -15.396], [-2.631, 1.441, -15.317], [-11.515, 2.133, -14.05], [-7.219, 0.483, -13.946], [-5.255, 4.341, -13.95], [-2.333, 0.341, -13.86], [-8.271, 3.468, -13.856], [-3.682, 4.569, -13.473], [-1.453, 2.87, -13.382], [-4.549, 1.85, -13.303], [-10.458, 1.725, -13.291], [-6.634, 3.538, -13.094], [-9.419, 2.724, -12.821], [-9.303, 0.168, -11.83], [-12.579, 0.262, -11.758], [-6.312, 3.187, -11.582], [-0.085, 2.968, -11.52], [-3.154, 3.121, -11.52], [-9.42, 2.94, -11.401], [-3.132, 5.006, -11.339], [-6.24, 5.055, -11.309], [-4.695, 0.592, -10.522], [-4.687, 2.564, -10.462], [-11.074, 2.534, -10.446], [-7.789, 2.526, -10.442], [-1.711, 0.57, -10.385], [-7.67, 0.605, -10.382], [-1.611, 2.519, -10.391], [-10.961, 0.586, -10.373], [-4.735, 3.222, -8.69], [-7.848, 3.214, -8.668], [-11.017, 3.204, -8.655], [-10.996, 5.097, -8.616], [-4.716, 5.119, -8.609], [-7.847, 5.105, -8.601], [-1.578, 5.096, -8.594], [-1.589, 3.205, -8.625], [-3.162, 0.58, -7.713], [-0.003, 0.574, -7.715], [-6.272, 0.583, -7.712], [-9.418, 0.575, -7.714], [-9.439, 2.537, -7.734], [-12.576, 2.535, -7.709], [-6.298, 2.543, -7.711], [-3.155, 2.541, -7.708], [-6.287, 0.01, -5.883], [-6.288, 3.214, -5.921], [-3.148, 0.01, -5.883], [-3.153, 3.214, -5.919], [-12.58, 0.007, -5.89], [-12.584, 3.211, -5.914], [-9.434, 0.007, -5.892], [-9.434, 3.209, -5.928], [-7.864, 2.55, -4.994], [-7.864, 0.584, -4.994], [-4.718, 2.55, -4.994], [-4.718, 0.584, -4.994], [-1.573, 2.55, -4.994], [-1.573, 0.584, -4.994], [-11.009, 2.55, -4.994], [-11.009, 0.584, -4.994], [-4.718, 0.012, -3.178], [-4.718, 3.217, -3.178], [-1.573, 0.012, -3.178], [-1.573, 3.217, -3.178], [-11.009, 0.012, -3.178], [-11.009, 3.217, -3.178], [-7.864, 0.012, -3.178], [-7.864, 3.217, -3.178], [-6.291, 2.55, -2.27], [-6.291, 0.584, -2.27], [-3.145, 2.55, -2.27], [-3.145, 0.584, -2.27], [-12.582, 2.55, -2.27], [-12.582, 0.584, -2.27], [-9.436, 2.55, -2.27], [-9.436, 0.584, -2.27], [-3.145, 0.012, -0.454], [-3.145, 3.217, -0.454], [-12.582, 0.012, -0.454], [-12.582, 3.217, -0.454], [-9.436, 0.012, -0.454], [-9.436, 3.217, -0.454], [-6.291, 0.012, -0.454], [-6.291, 3.217, -0.454], [-4.718, 2.55, 0.454], [-4.718, 0.584, 0.454], [-1.573, 2.55, 0.454], [-1.573, 0.584, 0.454], [-11.009, 2.55, 0.454], [-11.009, 0.584, 0.454], [-7.864, 2.55, 0.454], [-7.864, 0.584, 0.454], [-1.573, 0.012, 2.27], [-1.573, 3.217, 2.27], [-11.009, 0.012, 2.27], [-11.009, 3.217, 2.27], [-7.864, 0.012, 2.27], [-7.864, 3.217, 2.27], [-4.718, 0.012, 2.27], [-4.718, 3.217, 2.27], [-3.145, 2.55, 3.178], [-3.145, 0.584, 3.178], [-12.582, 2.55, 3.178], [-12.582, 0.584, 3.178], [-9.436, 2.55, 3.178], [-9.436, 0.584, 3.178], [-6.291, 2.55, 3.178], [-6.291, 0.584, 3.178], [-12.582, 0.012, 4.994], [-12.582, 3.217, 4.994], [-9.436, 0.012, 4.994], [-9.436, 3.217, 4.994], [-6.291, 0.012, 4.994], [-6.291, 3.217, 4.994], [-3.145, 0.012, 4.994], [-3.145, 3.217, 4.994], [-1.579, 2.551, 5.892], [-1.574, 0.585, 5.927], [-11.011, 2.554, 5.899], [-11.016, 0.587, 5.924], [-7.861, 2.551, 5.879], [-7.866, 0.591, 5.892], [-4.714, 2.549, 5.882], [-4.706, 0.588, 5.898], [-7.856, 5.112, 7.677], [-4.688, 5.099, 7.679], [-11.026, 5.111, 7.724], [-1.579, 5.101, 7.725], [-4.698, 3.212, 7.712], [-7.853, 3.221, 7.716], [-1.604, 3.211, 7.739], [-11.028, 3.212, 7.765], [-6.26, 0.588, 8.537], [-9.438, 0.595, 8.598], [-9.41, 2.55, 8.588], [-6.27, 2.541, 8.591], [-0.05, 2.536, 8.611], [-0.025, 0.581, 8.678], [-3.168, 2.536, 8.65], [-3.131, 0.574, 8.682], [-6.249, 5.078, 10.283], [-9.341, 5.136, 10.38], [-6.272, 3.195, 10.421], [-3.229, 5.086, 10.458], [-0.045, 5.132, 10.478], [-0.101, 3.226, 10.474], [-9.366, 3.245, 10.484], [-3.276, 3.198, 10.487], [-11.002, 2.648, 11.131], [-7.772, 0.485, 11.215], [-11.029, 0.69, 11.272], [-4.744, 0.545, 11.383], [-7.772, 2.422, 11.388], [-4.865, 2.537, 11.528], [-1.755, 3.045, 11.553], [-1.536, 0.337, 11.656], [-10.833, 0.49, 12.748], [-1.035, 4.686, 13.079], [-6.395, 4.944, 13.165], [-3.233, 1.084, 13.329], [-9.809, 1.26, 13.401], [-7.256, 2.349, 13.435], [-9.41, 3.704, 13.518], [-0.012, 2.178, 13.488], [-11.91, 4.652, 13.683], [-2.14, 3.539, 13.805], [-5.625, 2.311, 13.845], [-8.495, 1.242, 14.084], [-5.064, 1.289, 15.248], [-1.909, 2.532, 15.269], [-11.408, 3.787, 15.313], [-8.132, 0.093, 15.386], [-4.195, 3.897, 15.625], [-1.07, 0.012, 15.69], [-10.488, 1.317, 15.748], [-7.294, 2.714, 15.861], [-3.33, 1.37, 16.038], [-6.448, 0.16, 16.119], [-9.645, 3.906, 16.137], [-0.16, 2.612, 16.098], [-9.248, 2.894, 17.656], [-6.016, 4.23, 17.626], [-12.386, 1.609, 17.617], [-2.947, 0.351, 17.575], [-11.52, 4.202, 18.009], [-8.344, 0.392, 18.045], [-2.084, 2.941, 17.97], [-5.193, 1.701, 18.021], [-10.634, 1.7, 18.414], [-7.508, 2.98, 18.477], [-1.208, 0.438, 18.373], [-4.343, 4.29, 18.393], [-10.253, 0.684, 19.901], [-7.093, 1.972, 19.97], [-0.822, 4.509, 19.892], [-3.94, 3.256, 19.926], [-12.545, 1.998, 20.268], [-9.393, 3.268, 20.336], [-3.082, 0.736, 20.282], [-6.211, 4.554, 20.349], [-11.699, 4.581, 20.679], [-8.505, 0.762, 20.718], [-2.232, 3.346, 20.686], [-5.356, 2.063, 20.745]]}, "structure_relaxed_in_r2scan": {"lattice_angstrom": [[0.0, 5.098, 0.0], [-12.582, 0.0, 0.0], [5.437, 2.112, 38.357]], "species": ["B", "B", "B", "B", "Y", "Y", "Y", "Y", "B", "B", "B", "B", "B", "Ga", "B", "B", "B", "B", "Y", "Y", "N", "B", "B", "Y", "Y", "N", "N", "N", "N", "Al", "Al", "N", "Ga", "Ga", "Ga", "N", "N", "Ga", "N", "N", "N", "N", "Al", "Al", "Al", "Al", "N", "N", "N", "N", "N", "Ga", "Ga", "Ga", "Ga", "Al", "N", "Al", "N", "Al", "N", "Al", "N", "Ga", "N", "Ga", "N", "Ga", "N", "Ga", "N", "Al", "N", "Al", "N", "Al", "N", "Al", "N", "Ga", "N", "Ga", "N", "Ga", "N", "Ga", "N", "Al", "N", "Al", "N", "Al", "N", "Al", "N", "Ga", "N", "Ga", "N", "Ga", "N", "Ga", "N", "Al", "N", "Al", "N", "Al", "N", "Al", "N", "Ga", "N", "Ga", "N", "Ga", "N", "Ga", "N", "Al", "N", "Al", "N", "Al", "N", "Al", "N", "Ga", "N", "Ga", "N", "Ga", "N", "Ga", "N", "Al", "Al", "Al", "Al", "N", "N", "N", "N", "N", "N", "Ga", "Ga", "Ga", "N", "Ga", "N", "Al", "Al", "N", "Al", "Al", "N", "N", "N", "Ga", "N", "N", "N", "Ga", "Ga", "Ga", "N", "B", "B", "Y", "Y", "N", "B", "Y", "Y", "B", "B", "B", "B", "B", "B", "B", "B", "Y", "Y", "Y", "Y", "B", "B", "B", "B", "B", "B", "B", "B", "Y", "Y", "Y", "Y", "B", "B", "B", "B", "B", "B", "B", "B", "Y", "Y", "Y", "Y", "B", "B", "B", "B"], "cartesian_positions_angstrom": [[-7.324, 0.187, -16.26], [-10.371, 4.044, -16.224], [-1.056, 2.727, -16.155], [-4.23, 1.461, -16.167], [-3.328, 4.0, -15.842], [-6.468, 2.814, -15.724], [-0.154, 0.169, -15.648], [-9.537, 1.53, -15.602], [-8.702, 4.131, -15.467], [-5.547, 0.293, -15.467], [-11.987, 2.802, -15.421], [-2.52, 1.52, -15.382], [-11.519, 2.079, -14.046], [-7.153, 0.522, -13.933], [-5.194, 4.378, -13.962], [-2.258, 0.402, -13.986], [-8.251, 3.511, -13.871], [-3.587, 4.637, -13.504], [-1.348, 2.918, -13.452], [-4.409, 1.904, -13.38], [-10.408, 1.696, -13.296], [-6.586, 3.538, -13.112], [-9.414, 2.744, -12.85], [-9.303, 0.188, -11.846], [-12.594, 0.301, -11.779], [-6.306, 3.221, -11.575], [-0.095, 2.99, -11.478], [-3.15, 3.107, -11.442], [-9.423, 2.979, -11.415], [-3.162, 4.985, -11.311], [-6.242, 5.109, -11.342], [-4.71, 0.595, -10.473], [-4.709, 2.562, -10.475], [-11.075, 2.545, -10.47], [-7.791, 2.56, -10.471], [-1.716, 0.565, -10.368], [-7.678, 0.632, -10.371], [-1.623, 2.519, -10.395], [-10.962, 0.592, -10.375], [-4.743, 3.219, -8.674], [-7.856, 3.224, -8.661], [-11.017, 3.209, -8.645], [-11.004, 5.103, -8.636], [-4.727, 5.12, -8.617], [-7.854, 5.119, -8.615], [-1.581, 5.094, -8.604], [-1.589, 3.203, -8.596], [-3.168, 0.582, -7.7], [-0.005, 0.578, -7.706], [-6.28, 0.591, -7.696], [-9.424, 0.584, -7.707], [-9.443, 2.543, -7.747], [-12.577, 2.537, -7.718], [-6.305, 2.548, -7.721], [-3.162, 2.54, -7.716], [-6.29, 0.012, -5.893], [-6.29, 3.214, -5.909], [-3.149, 0.009, -5.893], [-3.154, 3.212, -5.905], [-12.58, 0.007, -5.901], [-12.582, 3.21, -5.9], [-9.436, 0.009, -5.904], [-9.433, 3.209, -5.916], [-7.864, 2.55, -4.994], [-7.864, 0.584, -4.994], [-4.718, 2.55, -4.994], [-4.718, 0.584, -4.994], [-1.573, 2.55, -4.994], [-1.573, 0.584, -4.994], [-11.009, 2.55, -4.994], [-11.009, 0.584, -4.994], [-4.718, 0.012, -3.178], [-4.718, 3.217, -3.178], [-1.573, 0.012, -3.178], [-1.573, 3.217, -3.178], [-11.009, 0.012, -3.178], [-11.009, 3.217, -3.178], [-7.864, 0.012, -3.178], [-7.864, 3.217, -3.178], [-6.291, 2.55, -2.27], [-6.291, 0.584, -2.27], [-3.145, 2.55, -2.27], [-3.145, 0.584, -2.27], [-12.582, 2.55, -2.27], [-12.582, 0.584, -2.27], [-9.436, 2.55, -2.27], [-9.436, 0.584, -2.27], [-3.145, 0.012, -0.454], [-3.145, 3.217, -0.454], [-12.582, 0.012, -0.454], [-12.582, 3.217, -0.454], [-9.436, 0.012, -0.454], [-9.436, 3.217, -0.454], [-6.291, 0.012, -0.454], [-6.291, 3.217, -0.454], [-4.718, 2.55, 0.454], [-4.718, 0.584, 0.454], [-1.573, 2.55, 0.454], [-1.573, 0.584, 0.454], [-11.009, 2.55, 0.454], [-11.009, 0.584, 0.454], [-7.864, 2.55, 0.454], [-7.864, 0.584, 0.454], [-1.573, 0.012, 2.27], [-1.573, 3.217, 2.27], [-11.009, 0.012, 2.27], [-11.009, 3.217, 2.27], [-7.864, 0.012, 2.27], [-7.864, 3.217, 2.27], [-4.718, 0.012, 2.27], [-4.718, 3.217, 2.27], [-3.145, 2.55, 3.178], [-3.145, 0.584, 3.178], [-12.582, 2.55, 3.178], [-12.582, 0.584, 3.178], [-9.436, 2.55, 3.178], [-9.436, 0.584, 3.178], [-6.291, 2.55, 3.178], [-6.291, 0.584, 3.178], [-12.582, 0.012, 4.994], [-12.582, 3.217, 4.994], [-9.436, 0.012, 4.994], [-9.436, 3.217, 4.994], [-6.291, 0.012, 4.994], [-6.291, 3.217, 4.994], [-3.145, 0.012, 4.994], [-3.145, 3.217, 4.994], [-1.577, 2.552, 5.912], [-1.573, 0.586, 5.914], [-11.012, 2.554, 5.918], [-11.016, 0.588, 5.908], [-7.863, 2.55, 5.895], [-7.864, 0.592, 5.875], [-4.713, 2.55, 5.894], [-4.705, 0.59, 5.882], [-7.859, 5.113, 7.68], [-4.678, 5.106, 7.685], [-11.024, 5.114, 7.734], [-1.57, 5.105, 7.738], [-4.694, 3.217, 7.699], [-7.857, 3.22, 7.704], [-1.595, 3.212, 7.732], [-11.028, 3.215, 7.746], [-6.255, 0.599, 8.51], [-9.429, 0.599, 8.574], [-9.425, 2.555, 8.624], [-6.27, 2.55, 8.594], [-0.035, 2.546, 8.655], [-0.021, 0.589, 8.666], [-3.161, 2.548, 8.668], [-3.126, 0.587, 8.668], [-6.24, 5.102, 10.276], [-9.345, 5.135, 10.386], [-6.277, 3.221, 10.394], [-3.216, 5.111, 10.481], [-0.014, 5.131, 10.502], [-0.095, 3.231, 10.454], [-9.377, 3.24, 10.442], [-3.293, 3.221, 10.474], [-10.998, 2.696, 11.313], [-7.756, 0.517, 11.174], [-10.977, 0.648, 11.233], [-4.749, 0.574, 11.36], [-7.795, 2.447, 11.362], [-4.881, 2.553, 11.517], [-1.745, 3.103, 11.54], [-1.558, 0.299, 11.656], [-10.862, 0.521, 12.734], [-1.056, 4.724, 13.126], [-6.405, 4.946, 13.164], [-3.242, 1.135, 13.361], [-9.741, 1.111, 13.405], [-7.261, 2.368, 13.426], [-9.47, 3.658, 13.552], [-0.086, 2.261, 13.521], [-12.001, 4.792, 13.748], [-2.191, 3.63, 13.899], [-5.647, 2.295, 13.861], [-8.488, 1.212, 14.099], [-5.092, 1.317, 15.278], [-1.957, 2.59, 15.328], [-11.464, 3.809, 15.322], [-8.136, 0.096, 15.415], [-4.237, 3.923, 15.68], [-1.135, 0.065, 15.731], [-10.53, 1.327, 15.719], [-7.346, 2.716, 15.864], [-3.373, 1.412, 16.075], [-6.485, 0.163, 16.143], [-9.682, 3.918, 16.147], [-0.209, 2.669, 16.142], [-9.299, 2.914, 17.669], [-6.057, 4.246, 17.639], [-12.421, 1.638, 17.627], [-2.992, 0.366, 17.606], [-11.566, 4.23, 18.011], [-8.392, 0.409, 18.046], [-2.125, 2.961, 18.005], [-5.244, 1.724, 18.033], [-10.676, 1.715, 18.406], [-7.558, 2.996, 18.468], [-1.249, 0.454, 18.39], [-4.378, 4.304, 18.393], [-10.292, 0.692, 19.901], [-7.144, 1.978, 19.97], [-0.862, 4.526, 19.911], [-3.993, 3.268, 19.941], [-12.584, 2.019, 20.287], [-9.434, 3.276, 20.334], [-3.12, 0.748, 20.3], [-6.258, 4.563, 20.366], [-11.743, 4.595, 20.687], [-8.559, 0.779, 20.717], [-2.273, 3.362, 20.702], [-5.399, 2.076, 20.73]]}}], "notes_on_the_results": {"notes": ["in cell 2 one or more of the contact's atoms have at least four N neighbours, as in their nitride, which the mixed layer's thickness can miss; the barrier is that of this reacted interface", "in 2 of its 3 cells the two crystals have mixed, so the interface isn't abrupt: the barrier there is that of the mixed layer found, and not of the contact's own crystal and face, and the interface energy includes the heat of that reaction, as far as this thin cell and short search let it go", "the search could add or remove atoms at the chemical potentials given, as if from a reservoir, and the interface energy includes what that gained; had the two crystals been their only source, with pure elements left over or the alloy's proportions shifted, the same cells would give 1.59 J/m², or less if those elements reacted in turn"]}, "run_times": ["structure search with the learned potential PET-MAD, 5 runs (212 to 221 atoms): 598 to 1,311 s each on 16 vCPUs (AMD EPYC, Intel Xeon).", "r²SCAN relaxation in our DFT code, 3 runs (212 to 221 atoms): 415 to 706 s each on 16 vCPUs (AMD EPYC, Intel Xeon).", "r²SCAN single point in our DFT code (212 atoms): 643 s on 16 vCPUs (AMD EPYC).", "r²SCAN single point in our DFT code, 2 runs (215 to 221 atoms): 119 to 150 s each on 16 vCPUs (AMD EPYC)."]}